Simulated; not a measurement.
{"formula": "TlCuTe", "space_group": "P-6m2", "property": "band gap", "method": {"name": "HSE06, without phonons or spin–orbit coupling, but for the values that name the coupling", "program": "dft", "known_error": "In our tests HSE06 closed several narrow gaps, of up to 0.3 eV, and an optical one of 0.75 eV. A zero can also be false where the real crystal has a lower symmetry."}, "notes": ["The calculation keeps the crystal's symmetry, so it could miss a gap that needs orbitals or charges to order, or atoms to pair.", "The remaining notes are on the crystal's structure and ground state.", "r²SCAN+rVV10 puts Cu's and Ag's filled d levels too high, so such a compound's gap is typically 0.6 to 1.1 eV too narrow, and can close."], "structure": {"cell": {"a": 4.371, "c": 4.938}, "sites": [["Tl", "1a", 0, 0, 0], ["Cu", "1d", "1/3", "2/3", 0.5], ["Te", "1f", "2/3", "1/3", 0.5]], "relaxed_in": "r²SCAN+rVV10", "starting_structure": "a calculated one from the Alexandria database"}, "values": {"band_gap_eV": 0.0, "band_gap_with_spin_orbit_eV": 0.0}, "ground_state": {"method": "r²SCAN+rVV10", "program": "dft", "energy_above_hull_meV_per_atom": 50, "band_gap_eV": 0.0, "band_gap_with_spin_orbit_eV": 0.0, "magnetic_order": "none"}, "notes_on_the_results": {"notes": ["The valence and conduction bands overlap, by at least 0.60 eV.", "When HSE06 is made self-consistent with spin–orbit coupling, any gap is still under 0.05 eV."]}, "run_times": {"this_property": ["HSE06 single point, 2 runs (3 atoms, 6×6×6 k-mesh): 12 to 23 s each on 16 vCPUs (Intel Xeon).", "HSE06+SOC single point (3 atoms, 6×6×6 k-mesh): 36 s on 16 vCPUs (AMD EPYC).", "Together these used 19 vCPU-minutes."]}}